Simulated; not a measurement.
{"formula": "Cu3NbTe3S", "space_group": "R3m", "property": "relaxed structure and formation energy", "method": {"name": "r²SCAN+rVV10", "program": "dft", "known_error": "On compounds with a large volume per atom in our tests, it missed measured formation enthalpies by 0.06 eV per atom and volumes by 1.7% on average. Its competing phases and elements may have used any of our builds. Put on one zero, their energies agreed within 0.13 meV per atom in nine of ten, but about one magnetic run in fifty ended in another state."}, "notes": ["A learned potential took the relaxation's first steps, and DFT finished it. No distortion of lower symmetry was looked for, except any that an order of spins or orbitals brings, so the crystal may be unstable against one.", "The values with spin–orbit coupling rest on a further run, with no atom moved. All the others leave it out.", "The hull is built from a list of measured and predicted phases of these elements, in the same method. Most of those were relaxed by a learned potential and then loosely by DFT, which in a few left the potential's cell as it was.", "In our tests the cohesive energies of 22 transition metals missed by 0.4 eV per atom on average, and a compound carries its elements' errors in proportion.", "The formation energy is relative to fcc Cu, bcc Nb, trigonal Te and orthorhombic S₈.", "Our list of phases has no other structure of this formula, so none was compared.", "r²SCAN+rVV10 puts Cu's and Ag's filled d levels too high, so such a compound's gap is typically 0.6 to 1.1 eV too narrow, and can close."], "values": {"formation_energy_eV_per_atom": -0.416, "energy_above_hull_meV_per_atom": 22, "cohesive_energy_eV_per_atom": 4.14, "band_gap_eV": 1.0, "gap_is_direct": false, "least_direct_gap_eV": 1.58, "density_g_per_cm3": 5.95, "volume_Å3_per_atom": 24.36, "magnetic_order": "none", "formation_energy_with_spin_orbit_eV_per_atom": -0.411, "band_gap_with_spin_orbit_eV": 0.96, "least_direct_gap_with_spin_orbit_eV": 1.58, "dimensions_of_bonding": 3, "is_polar": true, "nearest_neighbours_Å": {"Nb–S": 2.32, "Cu–S": 2.33, "Cu–Te": 2.59}, "neighbours": {"Cu": "1 S at 2.33 Å, 3 Te (2 at 2.59 and 1 at 2.62 Å) and 2 Nb at 2.85 and 2.95 Å [CuSTe₃ tetrahedron, angles 105 to 113°]", "Nb": "1 S at 2.32 Å, 3 Te at 2.64 Å and 6 Cu (3 at 2.85 and 3 at 2.95 Å) [NbSTe₃ tetrahedron]", "Te": "3 Cu (2 at 2.59 and 1 at 2.62 Å) and 1 Nb at 2.64 Å", "S": "1 Nb at 2.32 Å and 3 Cu at 2.33 Å"}, "shortest_distances_of_other_pairs_Å": {"Cu–Cu": 3.91}, "lowest_mixture_of_other_formulas": [{"formula": "Cu3NbTe4", "space_group": "P-43m", "share_of_atoms": 0.5, "formation_energy_eV_per_atom": -0.328, "structure_is_from": "the Materials Project"}, {"formula": "Cu2Nb3S6", "space_group": "Cmc2_1", "share_of_atoms": 0.229, "formation_energy_eV_per_atom": -1.112, "structure_is_from": "our own calculations"}, {"formula": "Cu5Te4", "space_group": "Pmm2", "share_of_atoms": 0.188, "formation_energy_eV_per_atom": -0.076, "structure_is_from": "our own calculations"}, {"formula": "CuTe", "space_group": "Pmmn", "share_of_atoms": 0.083, "formation_energy_eV_per_atom": -0.069, "structure_is_from": "the Materials Project"}], "energy_above_that_mixture_meV_per_atom": 22}, "structure": {"cell": {"a": 8.12, "c": 10.241}, "sites": [["Cu", "9b", 0.1605, 0.8395, 0], ["Nb", "3a", 0, 0, 0.1706], ["Te", "9b", 0.1777, 0.8223, 0.2547], ["S", "3a", 0, 0, 0.9445]], "relaxed_in": "r²SCAN+rVV10", "before_relaxation": {"source": "a calculated one, made by putting other elements into a structure from the Materials Project or the Crystallography Open Database and relaxing it with the learned potential PET-OMat", "space_group": "R3m", "cell": {"a": 8.182, "c": 10.383}, "sites": [["Cu", "9b", 0.1603, 0.8397, 0], ["Nb", "3a", 0, 0, 0.1718], ["Te", "9b", 0.1781, 0.8219, 0.2531], ["S", "3a", 0, 0, 0.9462]]}}, "notes_on_the_results": {"notes": ["Through its 3 Te and 1 S, Cu shares edges with 2 Nb, and corners with 8 Cu (Cu–S/Te–Cu 105 to 114°). Through its 3 Te and 1 S, Nb shares edges with 6 Cu.", "No moments survive from a start with parallel spins.", "The band gap is indirect, from the zone-boundary point k = (0, 0, 1.5) to the zone-boundary point k = (0.5, 0, 0.5). The least direct gap lies at the zone-boundary point k = (0.5, 0, 0.5). Here k is in the reciprocal axes of the conventional cell."]}, "run_times": {"relaxation_and_ground_state": ["r²SCAN+rVV10 single point, 3 runs (8 atoms): from 8 s (32 k-points) to 21 s (54 k-points, spin-polarised) on 4 vCPUs (AMD EPYC), summing to 45 s.", "r²SCAN+rVV10 relaxation (8 atoms, 54 k-points, 6 steps): 16 s on 4 vCPUs (AMD EPYC).", "r²SCAN+rVV10 single point with band energies, 2 runs (8 atoms, 54 k-points): 11 s (bands at 20 k-points) and 16 s (bands at 50 k-points) on 4 vCPUs (AMD EPYC).", "r²SCAN+rVV10+SOC single point with band energies (8 atoms, 32 k-points, bands at 9 k-points): 21 s on 4 vCPUs (AMD EPYC).", "Together these used 7.3 vCPU-minutes."]}}